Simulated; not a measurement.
{"formula": "FeSn(PO4)2", "space_group": "P2_1/m", "property": "surface energy and band edges", "of": {"face": "(0 1 0)", "termination": "2 O, with FeSnP2O4 at 1.20 Å beneath it as cut"}, "method": {"name": "r²SCAN+U (U = 2.5 eV on Fe) on a slab, with HSE06 for the band edges that are marked so", "program": "dft", "known_error": "Magnets with a gap are untested, and on ten faces of other crystals ionisation energies were on average 0.8 eV too low in r²SCAN and 0.4 eV off in HSE06, and up to 1.7 and 1.1 too low. No slab in those tests had a U."}, "notes": ["The slab was started in the crystal's magnetic order, and no other was tried at the face.", "The band edges are the crystal's own, and leave out the face's states in the gap.", "The moments are sizes, for each element's outermost atoms, however deep those lie. Each is within a sphere whose radius is about 0.4 of its atom's shortest bond, so a change in that bond at the face changes the value by that alone.", "The cut breaks 4.1 Fe–O (2.19 Å) and 4.1 Sn–O (2.07 Å) bonds per nm², for the two new faces together.", "The slab is bare and stoichiometric. A learned potential (PET-OMat) chose its cut and starting positions, from which r²SCAN+U relaxed it, with its middle held. A reconstruction may have been missed.", "The values leave out spin–orbit coupling.", "The remaining notes are on the crystal's structure and ground state.", "In our tests on oxides, the gap in r²SCAN with a U missed measured ones by 0.5 eV on average, and was about as often too wide as too narrow.", "r²SCAN+U can choose the wrong magnetic order, or give one to a crystal that really has none."], "caution": "Some of these results are doubtful; see the notes after them.", "structure": {"cell": {"a": 4.945, "b": 5.937, "c": 9.886, "beta": 91.1}, "sites": [["Fe", "2e", 0.0696, 0.25, 0.2262], ["Sn", "2e", 0.4319, 0.25, 0.7233], ["P", "2e", 0.6102, 0.25, 0.4117], ["P", "2e", 0.865, 0.25, 0.9091], ["O", "2e", 0.1643, 0.25, 0.8717], ["O", "2e", 0.3093, 0.25, 0.3898], ["O", "2e", 0.6823, 0.25, 0.5637], ["O", "2e", 0.8418, 0.25, 0.0598], ["O", "4f", 0.2911, 0.5503, 0.1618], ["O", "4f", 0.2476, 0.5443, 0.6567]], "relaxed_in": "r²SCAN+U (U = 2.5 eV on Fe)", "starting_structure": "a calculated one from the Materials Project", "slab": {"atoms": 144, "thickness_A": 17.8, "surface_cell": {"a": 9.89, "b": 9.89, "gamma": 91.1}}}, "values": {"surface_energy_J_per_m2": 0.59, "ionisation_energy_eV": 6.6, "electron_affinity_eV": 4.91, "ionisation_energy_hse06_eV": 6.88, "electron_affinity_hse06_eV": 4.63, "gap_at_face_eV": 1.59, "filled_surface_states_above_valence_top_eV": 0.1, "tensile_surface_stress_averaged_over_directions_N_per_m": -0.3, "outer_atoms_move_out_from_slab_middle_A": {"O": {"least": -0.23, "greatest": 0.13}}, "moment_within_spheres_of_topmost_atoms_μB": {"Fe": 3.37}, "their_moment_within_spheres_in_the_crystal_μB": {"Fe": 3.4}}, "ground_state": {"method": "r²SCAN+U", "program": "dft", "energy_above_hull_meV_per_atom": 29, "magnetic_order": "antiferromagnetic"}, "notes_on_the_results": {"notes": ["Those differ slightly, which adds to the error of any difference between the runs, and can by itself fail a check.", "Relaxing moves O atoms by up to 1.2 Å, so the values are of a face that has rearranged, and may no longer end as it was cut.", "In HSE06 the crystal and the slab may have their open shells in different states, so its band edges are less sure.", "The surface stress isn't converged with thickness: a thinner slab gives -0.6 N/m.", "In the slab's middle, the orbitals that have a U started from the crystal's own filling. Near its faces they went on from a thinner slab's, which had started from that too. The free atoms were slightly shaken. Some or all of the outer Fe ions ended in another filling than the crystal's. The outer ions' other fillings weren't searched, and one may lie lower."]}, "run_times": {"this_property": ["The learned potential PET-OMat, first guess at the structure, which DFT may not use (48 atoms): 16 s on 4 vCPUs (AMD EPYC).", "The learned potential PET-OMat, screening and relaxations of candidate slabs, 5 runs: from 12 s (at most 96 atoms) to 26 min (at most 200 atoms, 10 faces) on 16 vCPUs (AMD EPYC), summing to 41 min.", "r²SCAN+U relaxation in a fixed cell, 9 runs (spin-polarised): from 84 s (48 atoms, 24 k-points, 6 steps) to 30 min (240 atoms, 4 k-points, cell with vacuum, 6 steps) on 16 vCPUs (Intel Xeon), summing to 89 min.", "r²SCAN+U single point, 13 runs (spin-polarised): from 27 s (48 atoms, 24 k-points) to 9.1 min (144 atoms, 9 k-points, cell with vacuum) on 16 vCPUs, summing to 40 min.", "r²SCAN+U single point with band energies, 4 runs (spin-polarised): from 23 s (48 atoms, 18 k-points, bands at 1 k-point) to 42 min (240 atoms, 9 k-points, bands at 14 k-points, cell with vacuum) on 16 vCPUs (Intel Xeon), summing to 66 min.", "HSE06 single point (48 atoms, 18 k-points, spin-polarised): 90 s on 32 vCPUs (Intel Xeon).", "HSE06 single point, 3 runs (4 k-points, spin-polarised, cell with vacuum): from 91 min (96 atoms) to 9.5 h (144 atoms) on 32 vCPUs, summing to 20 h.", "r²SCAN+U relaxation in a fixed cell, with its SCF unconverged (96 atoms, 9 k-points, spin-polarised, cell with vacuum, 2 steps): 82 min on 16 vCPUs (Intel Xeon).", "r²SCAN+U relaxation in a fixed cell (96 atoms, 9 k-points, spin-polarised, cell with vacuum, 6 steps): 95 min on 32 vCPUs (Intel Xeon).", "HSE06 single point, with its SCF unconverged (144 atoms, 4 k-points, spin-polarised, cell with vacuum): 82 min on 32 vCPUs (Intel Xeon).", "Together these used 832 vCPU-hours.", "These runs were for 3 cuts of its faces together."]}}